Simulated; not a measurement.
{"material": "amorphous GeSiO₄ on Si", "family": "amorphous insulators on silicon, germanium and other cubic channels", "design": {"channel": "Si", "host": "Ge", "guest": "Si", "share": 0.5, "nitrogen": 0}, "what": "one cell of amorphous GeSiO₄", "formula": "Ge19O76Si19", "method": "Quenched from the melt with the learned potential PET-MAD, which also gave the vibrations, and relaxed with its cell in r²SCAN (our DFT code). The gap with vibrations is from one snapshot, so its difference from the gap at rest is noisy. A gap is at Γ. It passes over one filled level for every 20 anions, and up to as many empty ones that are spread over fewer than ten atoms. The optical permittivity is from r²SCAN in VASP.", "check_against_measurements": {"summary": "This method failed its check, against internal photoemission from one group on 12 channels and photoemission from seven groups on silicon. Between channels, a change in the insulator's conduction edge over the channel's valence edge was 0.68 eV off (root mean square), where 0.5 was allowed and predicting no change gives 0.70. A change of insulator was 0.69 eV off for electrons, against 0.64, and 0.87 for holes, against 0.92. Without silica, both were about twice as far off as predicting no change. Against internal photoemission, the conduction edges of insulators other than silica lay 0.5 eV too low on silicon, on average, and 0.5 eV too high on germanium. Barriers for holes were 0.7 eV too high on average, and Al₂O₃'s and HfO₂'s on silicon 0.9 to 2.3 eV too high. Nine of the alloy channels weren't compared, SiGe among them. The channel's gap, which the barrier for electrons subtracts, is unchecked, as are the density, the permittivity and the bonds.", "properties": {}}, "caveats": ["By our own rule, a cell is partly crystallised if its cations' strongest Bragg peak is over half a perfect crystal's. Glassy ones have 0.15 to 0.4 of it, and some lie between.", "The hybrid's gaps of these glasses can miss those of real films by about 2 eV either way. Silica's is 9.9 eV against a measured 8.9 (Afanas'ev and Stesmans, 2000)."], "quench_ps": 14.1, "partly_crystallised": false, "density_g_cm3": 2.774, "optical_permittivity_zz": 2.216, "gap_ev": {"r2scan": 4.604, "hse06": 5.829, "dielectric_dependent_pbe0": 8.799, "dielectric_dependent_pbe0_with_vibrations": 8.529}, "cations": {"Ge": {"anions_around": 4.0, "median_bond_angstrom": 1.747}, "Si": {"anions_around": 4.0, "median_bond_angstrom": 1.621}}, "largest_force_left_ev_angstrom": 0.011, "structure_from_learned_potential": {"lattice_angstrom": [[12.346, 0.0, 0.0], [0.0, 12.346, 0.0], [0.0, 0.0, 12.346]], "sites_fractional": [["Ge", 0.9265, 0.868, 0.4996], ["O", 0.457, 0.0468, 0.0705], ["O", 0.3905, 0.6907, 0.1283], ["O", 0.6375, 0.1499, 0.9961], ["O", 0.532, 0.7227, 0.7197], ["O", 0.8476, 0.6695, 0.9534], ["Ge", 0.9012, 0.9417, 0.2717], ["Ge", 0.8044, 0.6453, 0.5351], ["O", 0.3243, 0.7261, 0.6849], ["Si", 0.0322, 0.1333, 0.3626], ["O", 0.4491, 0.243, 0.9778], ["O", 0.982, 0.1153, 0.484], ["Si", 0.4076, 0.9969, 0.7877], ["O", 0.7188, 0.7129, 0.624], ["O", 0.2557, 0.9244, 0.4395], ["O", 0.7921, 0.9576, 0.1853], ["O", 0.7334, 0.6112, 0.4153], ["Si", 0.8351, 0.6377, 0.0832], ["O", 0.9233, 0.9381, 0.6217], ["O", 0.1392, 0.8223, 0.5969], ["Si", 0.4483, 0.7435, 0.2359], ["Ge", 0.8286, 0.1762, 0.7629], ["O", 0.3073, 0.1246, 0.5002], ["O", 0.1777, 0.7181, 0.4217], ["Ge", 0.603, 0.3411, 0.3734], ["Si", 0.4996, 0.3541, 0.9284], ["O", 0.1547, 0.0918, 0.3532], ["O", 0.9567, 0.6535, 0.1348], ["O", 0.6403, 0.0916, 0.5894], ["O", 0.4288, 0.4609, 0.6272], ["O", 0.5763, 0.0521, 0.2422], ["O", 0.689, 0.2728, 0.4652], ["O", 0.0003, 0.8096, 0.9978], ["O", 0.3033, 0.354, 0.4673], ["Si", 0.5461, 0.0008, 0.5749], ["Si", 0.5287, 0.97, 0.1502], ["O", 0.3559, 0.7495, 0.3273], ["O", 0.2109, 0.5276, 0.5952], ["O", 0.9093, 0.332, 0.5142], ["Ge", 0.9651, 0.4512, 0.5749], ["Ge", 0.7803, 0.3985, 0.18], ["O", 0.5396, 0.6854, 0.5077], ["Si", 0.0276, 0.7652, 0.1194], ["O", 0.4494, 0.0123, 0.6636], ["O", 0.252, 0.4702, 0.8173], ["O", 0.0363, 0.4417, 0.6982], ["Si", 0.7138, 0.2579, 0.9823], ["Ge", 0.4897, 0.1029, 0.3414], ["O", 0.8385, 0.9092, 0.3965], ["O", 0.6133, 0.9136, 0.0683], ["Ge", 0.2544, 0.6482, 0.13], ["Ge", 0.7415, 0.8663, 0.0921], ["Si", 0.4172, 0.7449, 0.7775], ["Si", 0.2741, 0.654, 0.362], ["O", 0.905, 0.8265, 0.8001], ["Ge", 0.3297, 0.5399, 0.916], ["O", 0.5481, 0.6674, 0.2801], ["O", 0.5398, 0.2781, 0.6083], ["Si", 0.8912, 0.7922, 0.9258], ["Si", 0.508, 0.125, 0.9779], ["Ge", 0.1884, 0.7559, 0.7095], ["O", 0.4746, 0.8684, 0.2115], ["Si", 0.1609, 0.8391, 0.4687], ["O", 0.7858, 0.519, 0.1047], ["O", 0.8029, 0.2364, 0.8876], ["O", 0.0476, 0.892, 0.4294], ["O", 0.4304, 0.4572, 0.9704], ["O", 0.2324, 0.5868, 0.2563], ["O", 0.5, 0.2443, 0.3532], ["O", 0.4148, 0.8691, 0.8205], ["O", 0.1572, 0.7503, 0.1265], ["O", 0.4888, 0.0676, 0.8618], ["O", 0.0352, 0.2609, 0.3308], ["O", 0.8167, 0.0347, 0.7749], ["O", 0.2352, 0.5657, 0.018], ["O", 0.7442, 0.2482, 0.6752], ["Si", 0.4496, 0.3406, 0.6781], ["O", 0.628, 0.3571, 0.9588], ["O", 0.8823, 0.4127, 0.276], ["Si", 0.6553, 0.2221, 0.5836], ["O", 0.3931, 0.6595, 0.8742], ["O", 0.9912, 0.85, 0.2125], ["O", 0.9574, 0.0703, 0.2768], ["O", 0.5524, 0.4677, 0.4186], ["O", 0.0219, 0.0056, 0.8116], ["O", 0.8541, 0.5338, 0.6047], ["O", 0.3374, 0.271, 0.6747], ["O", 0.9592, 0.2018, 0.7114], ["O", 0.3573, 0.0675, 0.304], ["O", 0.1374, 0.0556, 0.6396], ["O", 0.5954, 0.8802, 0.5865], ["O", 0.4927, 0.3535, 0.7985], ["Ge", 0.1552, 0.5153, 0.7234], ["Ge", 0.041, 0.1565, 0.606], ["O", 0.9168, 0.728, 0.5144], ["O", 0.2841, 0.0438, 0.8046], ["O", 0.7544, 0.7307, 0.1348], ["O", 0.1768, 0.857, 0.8054], ["Ge", 0.2674, 0.247, 0.5535], ["O", 0.1285, 0.264, 0.5736], ["Ge", 0.9619, 0.3683, 0.3831], ["Ge", 0.5904, 0.6056, 0.4019], ["Si", 0.5945, 0.7509, 0.6081], ["Ge", 0.1569, 0.992, 0.7656], ["O", 0.3488, 0.575, 0.4344], ["O", 0.6589, 0.3773, 0.249], ["O", 0.7854, 0.2912, 0.0881], ["O", 0.5034, 0.0179, 0.4533], ["Ge", 0.3263, 0.4784, 0.5311], ["O", 0.8016, 0.8792, 0.9664], ["O", 0.1147, 0.6468, 0.7588], ["Si", 0.2683, 0.0494, 0.3991], ["Si", 0.916, 0.9497, 0.7528], ["O", 0.0276, 0.4815, 0.4458]]}, "structure_after_r2scan": {"lattice_angstrom": [[12.55, -0.083, -0.12], [-0.083, 12.06, 0.068], [-0.12, 0.068, 12.379]], "sites_fractional": [["Ge", 0.9263, 0.8711, 0.5015], ["O", 0.4634, 0.0436, 0.0616], ["O", 0.386, 0.6851, 0.1267], ["O", 0.641, 0.1487, 0.9871], ["O", 0.5261, 0.7148, 0.7222], ["O", 0.8486, 0.6684, 0.9578], ["Ge", 0.9073, 0.9457, 0.2712], ["Ge", 0.7964, 0.6447, 0.5411], ["O", 0.3232, 0.7288, 0.679], ["Si", 0.0386, 0.1396, 0.3619], ["O", 0.456, 0.2452, 0.9761], ["O", 0.9913, 0.1172, 0.4825], ["Si", 0.4059, 0.9997, 0.7828], ["O", 0.7118, 0.7072, 0.6308], ["O", 0.2506, 0.9216, 0.4398], ["O", 0.7998, 0.9636, 0.1833], ["O", 0.7271, 0.6149, 0.4188], ["Si", 0.8386, 0.6372, 0.0875], ["O", 0.9264, 0.9432, 0.6228], ["O", 0.1338, 0.8109, 0.5933], ["Si", 0.4428, 0.742, 0.233], ["Ge", 0.8329, 0.1805, 0.7614], ["O", 0.3069, 0.1229, 0.4986], ["O", 0.1722, 0.7154, 0.4126], ["Ge", 0.6011, 0.3394, 0.37], ["Si", 0.506, 0.3593, 0.927], ["O", 0.157, 0.0947, 0.3484], ["O", 0.9593, 0.6528, 0.1388], ["O", 0.6329, 0.0943, 0.5919], ["O", 0.4273, 0.4677, 0.6286], ["O", 0.5737, 0.0532, 0.2408], ["O", 0.6888, 0.2729, 0.4623], ["O", 0.9997, 0.8134, 0.0002], ["O", 0.303, 0.3554, 0.469], ["Si", 0.541, 0.0001, 0.5755], ["Si", 0.5321, 0.9689, 0.1466], ["O", 0.3498, 0.7515, 0.32], ["O", 0.2086, 0.5238, 0.5984], ["O", 0.9153, 0.3256, 0.5184], ["Ge", 0.9591, 0.4524, 0.5791], ["Ge", 0.7768, 0.3927, 0.182], ["O", 0.5363, 0.6828, 0.51], ["Si", 0.0299, 0.767, 0.1212], ["O", 0.443, 0.0134, 0.6581], ["O", 0.2513, 0.4575, 0.8197], ["O", 0.0324, 0.4407, 0.7011], ["Si", 0.7169, 0.26, 0.9779], ["Ge", 0.4865, 0.0977, 0.3391], ["O", 0.8428, 0.9131, 0.3943], ["O", 0.6186, 0.9106, 0.0727], ["Ge", 0.2513, 0.6427, 0.1281], ["Ge", 0.7472, 0.869, 0.093], ["Si", 0.4137, 0.7435, 0.775], ["Si", 0.2697, 0.6538, 0.358], ["O", 0.9053, 0.8261, 0.8023], ["Ge", 0.3269, 0.5342, 0.9167], ["O", 0.542, 0.6689, 0.2818], ["O", 0.5483, 0.2917, 0.6071], ["Si", 0.8913, 0.7939, 0.9284], ["Si", 0.5128, 0.1255, 0.9706], ["Ge", 0.1899, 0.7521, 0.7077], ["O", 0.4713, 0.8683, 0.2052], ["Si", 0.1558, 0.8347, 0.4668], ["O", 0.7875, 0.5167, 0.109], ["O", 0.8043, 0.2431, 0.8838], ["O", 0.0444, 0.8909, 0.4299], ["O", 0.4356, 0.4611, 0.9687], ["O", 0.231, 0.5798, 0.2547], ["O", 0.4974, 0.2415, 0.3536], ["O", 0.4151, 0.8698, 0.8179], ["O", 0.1572, 0.748, 0.1251], ["O", 0.4898, 0.0724, 0.8534], ["O", 0.0446, 0.272, 0.3361], ["O", 0.8228, 0.0361, 0.7766], ["O", 0.2347, 0.556, 0.018], ["O", 0.7493, 0.2501, 0.6708], ["Si", 0.4559, 0.345, 0.677], ["O", 0.633, 0.3625, 0.9583], ["O", 0.8724, 0.4027, 0.2841], ["Si", 0.6562, 0.2263, 0.5825], ["O", 0.381, 0.66, 0.8722], ["O", 0.9973, 0.855, 0.2127], ["O", 0.9606, 0.079, 0.2763], ["O", 0.5495, 0.4658, 0.4143], ["O", 0.0271, 0.0062, 0.8134], ["O", 0.8454, 0.5277, 0.6074], ["O", 0.3498, 0.2656, 0.6728], ["O", 0.962, 0.2039, 0.7108], ["O", 0.3548, 0.0636, 0.3032], ["O", 0.1364, 0.0551, 0.6396], ["O", 0.5908, 0.8788, 0.5943], ["O", 0.4989, 0.3588, 0.7976], ["Ge", 0.1555, 0.5067, 0.726], ["Ge", 0.0435, 0.1609, 0.607], ["O", 0.9081, 0.7295, 0.5236], ["O", 0.2856, 0.0463, 0.8025], ["O", 0.762, 0.7316, 0.139], ["O", 0.1785, 0.8548, 0.8024], ["Ge", 0.2708, 0.2452, 0.5563], ["O", 0.1367, 0.2684, 0.5834], ["Ge", 0.9611, 0.3705, 0.3877], ["Ge", 0.5865, 0.607, 0.4032], ["Si", 0.5897, 0.7462, 0.6133], ["Ge", 0.1584, 0.9931, 0.7664], ["O", 0.3439, 0.5803, 0.4373], ["O", 0.6545, 0.3725, 0.2443], ["O", 0.7856, 0.2869, 0.0878], ["O", 0.5026, 0.0112, 0.4513], ["Ge", 0.3233, 0.4815, 0.5344], ["O", 0.8033, 0.8817, 0.967], ["O", 0.1228, 0.6407, 0.7656], ["Si", 0.267, 0.0483, 0.3969], ["Si", 0.9204, 0.9515, 0.7541], ["O", 0.0149, 0.4923, 0.4505]]}, "run_times": ["r²SCAN and HSE06 on the channel's crystal in our DFT code (8 atoms): 26 s on 16 vCPUs (Intel Xeon).", "melt, quench and vibrations of the glass with PET-MAD, 6 runs (114 atoms): 1,034 to 2,218 s each on 4 vCPUs (AMD EPYC, Intel Xeon).", "r²SCAN relaxation of the glass in our DFT code, 6 runs (114 atoms): 96 to 491 s each on 16 vCPUs (AMD EPYC).", "levels of the glass in our DFT code, once with HSE06 and twice with dielectric-dependent PBE0, 6 runs (114 atoms): 272 to 315 s each on 16 vCPUs (AMD EPYC).", "melt and quench of the insulator on the channel with PET-MAD, 10 runs (230 atoms): 519 to 1,600 s each on 16 vCPUs (AMD EPYC, Intel Xeon).", "r²SCAN relaxation of the stack in our DFT code, 10 runs (230 atoms): 78 to 550 s each on 16 vCPUs (AMD EPYC, Intel Xeon)."]}